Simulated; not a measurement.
{"formula": "BaSrMo2O6", "space_group": "I4/mmm", "property": "Bader charges", "method": {"name": "r²SCAN+U (U = 2.7 eV on Mo), with Bader's analysis of the density", "program": "our DFT code", "known_error": "In our tests on over 100 crystals, our DFT code's and VASP's mean charges of an element differed by 0.01 e in the median, and by about 0.3 e at most, in perchlorates, where our DFT code's match a calculation with all the electrons."}, "notes": ["Sites are numbered by element in the order of the structure's list, and are given only where an element's atoms differ by 0.05 e or more.", "A Bader charge is not an oxidation state: in a salt it's usually smaller, and in an alloy it also counts how the atoms share the space.", "Our own script averages the atoms' charges, and gives any maximum of the density on a bond between two like atoms of a non-metal or metalloid to those atoms.", "Electrons between the atoms, as in an electride, count as an atom's unless the density has a maximum there.", "The remaining notes are on the crystal's structure and ground state.", "r²SCAN+U can choose the wrong magnetic order, or give one to a crystal that really has none.", "With a U, an order of the d orbitals can distort a crystal far more than it really does."], "caution": "The crystal's structure or ground state is in some doubt; see the notes after the results.", "values": {"mean_charges_e": {"Ba": 1.57, "Sr": 1.65, "Mo": 2.31, "O": -1.31}, "charges_of_unlike_sites_e": {"O1": -1.25, "O2": -1.33}, "mean_basin_volumes_Å3": {"Ba": 20.7, "Sr": 16.6, "Mo": 10.2, "O": 12.5}}, "structure": {"cell": {"a": 5.798, "c": 7.875}, "sites": [["Ba", "2a", 0, 0, 0], ["Sr", "2b", 0, 0, 0.5], ["Mo", "4d", 0, 0.5, 0.25], ["O", "4c", 0, 0.5, 0], ["O", "8f", 0.25, 0.25, 0.25]], "relaxed_in": "r²SCAN+U (U = 2.7 eV on Mo)", "starting_structure": "a calculated one from the Materials Project"}, "ground_state": {"method": "r²SCAN+U", "program": "our DFT code", "energy_above_hull_meV_per_atom": 31, "magnetic_order": "antiferromagnetic", "kind_of_order_is_decided_in_this_method": false}, "notes_on_the_results": {"notes": ["The remaining notes are on the crystal's structure and ground state.", "The crystal's relaxation began in space group Fm-3m with 10 atoms in the primitive cell, and didn't keep that symmetry.", "The magnetic order is undecided, since a last start reached a state below the one that is given, and no other orders were tried there.", "Relaxed from bonds that are long and short in turn from ion to ion, which the starting structure's symmetry forbids, the crystal reaches a state with opposed spins that lies 99 meV per Mo below the state that is given, with a gap of about 0.9 eV. That shifts atoms by up to 0.04 Å, and the gain includes any tilts or other moves that come with it. So it would distort, and the values are the undistorted crystal's.", "The crystal comes out as a metal with its U, which suits insulators: a U favours moments, and an order of charges or orbitals that would open a gap can be missed."]}, "run_times": {"this_property": ["Our DFT code, r²SCAN+U single point with Bader charges (20 atoms, 360 k-points, spin-polarised): 34 s on 16 vCPUs (AMD EPYC)."]}}